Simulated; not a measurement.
{"material": "amorphous SiO₂/largely crystalline HfO₂ with an oxide layer of 50% Cs and 50% Te", "family": "dipole layers between amorphous silica and largely crystalline hafnia", "design": {"dopant": "Te", "codopant": "Cs", "share": 50}, "added_cations_1e14_per_cm2": {"Cs": 3.63, "Te": 3.63}, "method": "Learned potentials made this structure. NEP89 quenched the two films, and PET-MAD relaxed them, and then, with every mass set to 25 u, melted the middle of the stack at 5000 K, held it at 3200 K for 4.5 ps, cooled it to 1400 K in 9 ps and then to 100 K, and relaxed it. r²SCAN at 500 eV (PAW, Γ point, dipole correction) then relaxed it for up to 12 steps, towards 0.12 eV/Å. Atoms tagged 0 stayed where the potentials put them, and those tagged 2 moved as one body. The undoped stacks' and crystalline oxides' values were calculated beforehand in the DFT code, with the same PAW files. A threshold shift is the vacuum step of a blank, which is the same stack with a layer of HfO₂, less this stack's.", "check_against_measurements": "This method missed its check: for six elements, differences between mean shifts were 0.32 V off, where 0.25 was allowed and predicting no change gives 0.44. That supports a large change's direction, and not its size. The other quantities are unchecked. No measured shift was compared for Cs. No measured shift was compared for Te.", "limits": "There is no silicon channel, gate metal or fixed charge, and the layer was put at the interface by hand. The potentials have no explicit long-range electrostatics. PET-MAD's energies favour large dipoles more than r²SCAN's do, so it probably exaggerates differences between layers. The slab's free faces can set its gap. The melt's height is fixed by an assumed volume for each oxide, which the added thickness mostly repeats.", "note": "This is one small glass. Its step scatters from glass to glass by 0.6 to 1.2 V, depending on the layer, so only the mean of many is a prediction. A state's shares are as the DFT code divides it among the atoms, and another division would give other shares.", "zero_of_the_shifts": "The blank only adds HfO₂ to HfO₂, which should shift nothing, yet its vacuum step lies 0.26 ± 0.05 V from that of the stack with no layer, for an unknown cause. So the zero of these shifts is unsure by about that much, and those from the blank were mostly more negative than the measured ones.", "threshold_shift_of_all_cells_V": {"mean": -1.445, "standard_error": 0.093, "cells": 127, "mean_from_the_stack_with_no_layer": -1.183}, "r2SCAN": {"vacuum_step_hafnia_less_silica_eV": 0.592, "slab_gap_eV": 2.968, "highest_filled_state_shares": {"O": 0.95, "Si": 0.0, "Hf": 0.05, "Te": 0.0, "Cs": 0.0}, "lowest_empty_state_shares": {"O": 0.46, "Si": 0.0, "Hf": 0.05, "Te": 0.47, "Cs": 0.01}, "threshold_shift_V": -2.591, "largest_force_left_eV_per_angstrom": 0.181, "dopants": {"Cs": {"effective_coordination_number": 5.41, "oxygen_bond_angstrom": 3.096, "share_of_its_oxygens_on_Si": 0.5, "share_of_its_oxygens_on_Hf": 0.44}, "Te": {"effective_coordination_number": 3.59, "oxygen_bond_angstrom": 1.942, "share_of_its_oxygens_on_Si": 0.15, "share_of_its_oxygens_on_Hf": 0.69}}, "Si_O_Si_bridges": 46, "oxygens_on_one_Si": 4, "O_O_bonds": 0}, "HSE06_on_that_structure": {"vacuum_step_hafnia_less_silica_eV": 0.595, "slab_gap_eV": 3.95}, "structure_from_the_learned_potentials": {"cell_angstrom": [10.5, 10.5, 30.0], "elements": "O O O O Si O O Si O O O Si O O Si O O Si O O O O O O O O O O Si O Si O Si O O Si O Si O O O O Si O Si O O Si O O Si Si Si O O Si O O O O O Si Si O Si Si O Si Si Si O O O O O O O O O O O Hf Hf O Hf Hf O O O O O O O O O O O O O Hf O Hf O Hf O O O Hf O O O O Hf O O O O O Hf O Hf O Hf Hf Hf Hf Hf Hf Hf Hf O O O Hf Hf O O Hf O O O Hf O Hf Te Te O O Te Cs Cs O O Te O O O O Cs O Cs O", "tags": "101111010100111100110011010010011000100010010101010101110000000101001001112111112221212111222121222222121211122211112212112111112122122222221112111111111111111111", "positions_angstrom": [[1.965, 2.137, 12.423], [8.316, 8.392, 5.31], [6.272, 3.393, 9.367], [10.104, 3.135, 12.369], [0.48, 2.075, 13.258], [8.106, 4.741, 12.246], [6.318, 6.711, 5.131], [5.412, 4.498, 10.257], [1.421, 1.264, 5.385], [5.979, 0.813, 10.26], [6.534, 1.057, 5.81], [5.37, 5.598, 5.823], [4.17, 9.307, 10.014], [4.129, 5.088, 9.504], [1.127, 8.724, 12.036], [0.878, 2.882, 14.639], [9.181, 1.003, 5.451], [1.27, 0.757, 8.682], [1.828, 10.196, 11.813], [7.744, 2.288, 11.403], [0.269, 9.429, 5.586], [5.67, 9.144, 5.618], [10.173, 8.483, 11.361], [3.111, 7.463, 8.691], [2.613, 5.385, 7.426], [7.963, 7.316, 11.93], [7.86, 4.992, 7.987], [8.038, 2.604, 7.168], [7.031, 5.988, 12.241], [3.978, 0.631, 5.586], [2.709, 4.539, 6.042], [9.295, 6.344, 9.804], [2.711, 8.602, 9.731], [3.137, 3.019, 6.339], [5.168, 0.045, 7.883], [8.206, 8.943, 8.21], [1.591, 9.67, 9.19], [0.126, 0.5, 5.969], [1.202, 4.577, 5.45], [2.591, 0.856, 7.755], [1.031, 1.594, 10.021], [9.595, 8.329, 7.631], [6.825, 8.054, 5.892], [6.12, 6.16, 13.502], [2.78, 1.459, 6.254], [3.518, 1.201, 10.253], [8.992, 4.563, 5.648], [8.952, 7.652, 10.688], [10.44, 6.802, 5.657], [5.212, 3.32, 11.45], [10.389, 5.257, 6.13], [2.147, 1.148, 11.164], [3.793, 6.082, 8.267], [1.176, 8.25, 13.557], [9.306, 3.788, 9.949], [6.32, 2.345, 10.634], [3.939, 5.173, 5.154], [8.042, 10.459, 7.644], [7.034, 8.044, 7.521], [0.086, 0.824, 7.581], [4.993, 6.322, 7.223], [9.786, 8.22, 6.016], [7.77, 4.099, 6.638], [8.179, 8.796, 9.803], [9.235, 4.966, 8.857], [4.662, 0.241, 9.465], [6.305, 4.276, 5.979], [5.329, 0.082, 6.26], [8.844, 3.522, 11.492], [7.97, 1.132, 6.533], [10.423, 5.112, 7.765], [2.185, 7.862, 11.091], [5.234, 5.348, 19.36], [9.678, 3.796, 21.203], [5.824, 7.089, 24.815], [7.503, 7.715, 20.747], [1.827, 3.135, 20.562], [4.893, 7.156, 21.237], [4.429, 3.249, 21.241], [7.124, 3.957, 20.766], [8.587, 1.837, 23.052], [1.867, 8.834, 24.441], [4.453, 0.086, 23.342], [4.079, 2.166, 18.883], [9.701, 3.587, 23.342], [5.577, 3.41, 19.588], [5.865, 5.332, 22.859], [3.6, 8.634, 17.08], [9.426, 1.916, 18.793], [7.201, 0.198, 20.481], [8.266, 7.083, 24.867], [3.014, 0.085, 24.866], [3.338, 5.336, 23.053], [1.757, 3.468, 17.031], [0.574, 7.087, 24.813], [2.413, 8.378, 19.508], [5.824, 3.585, 24.816], [0.616, 8.833, 22.856], [3.015, 3.585, 24.869], [1.866, 5.335, 24.441], [8.266, 0.084, 24.865], [7.119, 8.834, 24.442], [0.999, 9.137, 16.242], [1.867, 1.833, 24.441], [10.224, 7.352, 20.827], [0.615, 5.336, 22.855], [9.933, 10.379, 21.182], [5.961, 9.215, 20.762], [2.396, 6.127, 20.773], [3.338, 1.836, 23.052], [8.589, 8.834, 23.052], [8.586, 5.336, 23.051], [9.042, 7.47, 19.112], [7.025, 3.138, 18.282], [1.174, 6.299, 15.397], [8.037, 9.058, 18.441], [8.265, 3.587, 24.869], [5.865, 1.827, 22.859], [3.636, 6.764, 19.467], [0.614, 1.826, 22.857], [0.932, 5.369, 17.279], [2.701, 0.762, 17.001], [7.117, 1.833, 24.443], [8.888, 0.152, 19.492], [1.969, 9.624, 17.994], [0.948, 4.803, 20.819], [3.116, 1.692, 20.676], [8.709, 3.764, 19.392], [4.452, 3.586, 23.345], [0.914, 9.029, 20.786], [3.015, 7.085, 24.866], [5.866, 8.833, 22.859], [4.41, 0.02, 21.23], [9.703, 0.086, 23.34], [7.118, 5.335, 24.443], [3.338, 8.835, 23.052], [0.574, 3.587, 24.811], [4.453, 7.087, 23.342], [5.825, 0.086, 24.815], [0.574, 0.085, 24.813], [1.934, 0.281, 19.782], [6.576, 5.959, 20.852], [10.496, 5.007, 19.046], [9.703, 7.086, 23.34], [0.311, 2.421, 16.458], [4.456, 1.422, 16.986], [9.727, 3.941, 16.657], [5.261, 8.258, 19.044], [0.059, 7.816, 15.344], [7.16, 5.251, 16.142], [7.789, 10.208, 13.092], [10.278, 0.708, 13.511], [2.651, 5.935, 17.941], [5.454, 8.984, 17.22], [5.145, 10.494, 15.747], [0.02, 9.235, 18.915], [6.196, 5.767, 10.83], [9.974, 6.971, 17.225], [3.22, 4.627, 13.743], [7.971, 5.768, 19.138], [4.141, 8.521, 13.718], [5.335, 0.155, 18.212]]}, "structure_after_r2SCAN": {"cell_angstrom": [10.5, 10.5, 30.0], "elements": "O O O O Si O O Si O O O Si O O Si O O Si O O O O O O O O O O Si O Si O Si O O Si O Si O O O O Si O Si O O Si O O Si Si Si O O Si O O O O O Si Si O Si Si O Si Si Si O O O O O O O O O O O Hf Hf O Hf Hf O O O O O O O O O O O O O Hf O Hf O Hf O O O Hf O O O O Hf O O O O O Hf O Hf O Hf Hf Hf Hf Hf Hf Hf Hf O O O Hf Hf O O Hf O O O Hf O Hf Te Te O O Te Cs Cs O O Te O O O O Cs O Cs O", "tags": "101111010100111100110011010010011000100010010101010101110000000101001001112111112221212111222121222222121211122211112212112111112122122222221112111111111111111111", "positions_angstrom": [[2.119, 2.221, 12.368], [8.316, 8.392, 5.31], [6.313, 3.403, 9.346], [10.17, 2.986, 12.294], [0.705, 2.224, 13.318], [8.252, 4.725, 12.231], [6.318, 6.711, 5.131], [5.466, 4.497, 10.261], [1.421, 1.264, 5.385], [6.025, 0.813, 10.224], [6.534, 1.057, 5.81], [5.37, 5.598, 5.823], [4.187, 9.325, 9.971], [4.186, 5.116, 9.508], [1.27, 8.742, 11.988], [1.056, 3.295, 14.502], [9.181, 1.003, 5.451], [1.27, 0.757, 8.682], [1.869, 10.246, 11.722], [7.789, 2.279, 11.377], [0.269, 9.429, 5.586], [5.67, 9.144, 5.618], [10.272, 8.465, 11.384], [3.13, 7.488, 8.616], [2.613, 5.385, 7.426], [8.051, 7.302, 11.924], [7.86, 4.992, 7.987], [8.038, 2.604, 7.168], [7.161, 5.96, 12.273], [3.978, 0.631, 5.586], [2.709, 4.539, 6.042], [9.324, 6.348, 9.788], [2.739, 8.621, 9.667], [3.137, 3.019, 6.339], [5.168, 0.045, 7.883], [8.206, 8.943, 8.21], [1.588, 9.666, 9.145], [0.126, 0.5, 5.969], [1.202, 4.577, 5.45], [2.591, 0.856, 7.755], [1.073, 1.63, 9.996], [9.595, 8.329, 7.631], [6.825, 8.054, 5.892], [6.332, 6.111, 13.586], [2.78, 1.459, 6.254], [3.569, 1.247, 10.202], [8.992, 4.563, 5.648], [9.035, 7.664, 10.693], [10.44, 6.802, 5.657], [5.267, 3.298, 11.428], [10.389, 5.257, 6.13], [2.209, 1.206, 11.132], [3.793, 6.082, 8.267], [1.472, 8.333, 13.495], [9.342, 3.77, 9.916], [6.371, 2.338, 10.607], [3.939, 5.173, 5.154], [8.042, 10.459, 7.644], [7.034, 8.044, 7.521], [0.086, 0.824, 7.581], [4.993, 6.322, 7.223], [9.786, 8.22, 6.016], [7.77, 4.099, 6.638], [8.251, 8.807, 9.804], [9.235, 4.966, 8.857], [4.689, 0.26, 9.457], [6.305, 4.276, 5.979], [5.329, 0.082, 6.26], [8.922, 3.478, 11.469], [7.97, 1.132, 6.533], [10.423, 5.112, 7.765], [2.25, 7.858, 11.009], [6.578, 5.506, 19.207], [11.038, 3.986, 21.046], [7.216, 7.296, 24.687], [8.845, 7.908, 20.652], [3.197, 3.344, 20.433], [6.246, 7.363, 21.071], [5.795, 3.428, 21.116], [8.475, 4.163, 20.624], [9.979, 2.045, 22.925], [3.259, 9.042, 24.313], [5.845, 0.293, 23.214], [5.378, 2.38, 18.749], [11.093, 3.795, 23.214], [6.94, 3.566, 19.476], [7.257, 5.539, 22.731], [4.904, 8.816, 16.967], [10.865, 2.12, 18.586], [8.557, 0.396, 20.341], [9.658, 7.291, 24.739], [4.407, 0.292, 24.738], [4.73, 5.543, 22.926], [2.726, 3.641, 16.596], [1.966, 7.294, 24.685], [3.739, 8.544, 19.347], [7.216, 3.792, 24.689], [2.009, 9.041, 22.728], [4.407, 3.792, 24.741], [3.258, 5.542, 24.313], [9.658, 0.292, 24.737], [8.511, 9.041, 24.314], [2.223, 9.292, 16.123], [3.259, 2.04, 24.313], [11.604, 7.542, 20.765], [2.007, 5.543, 22.727], [11.297, 10.578, 21.049], [7.301, 9.418, 20.627], [3.797, 6.292, 20.604], [4.73, 2.044, 22.925], [9.981, 9.042, 22.924], [9.978, 5.544, 22.923], [10.343, 7.698, 19.133], [8.379, 3.225, 18.183], [2.156, 6.578, 15.329], [9.418, 9.29, 18.322], [9.658, 3.794, 24.741], [7.257, 2.034, 22.731], [4.987, 6.941, 19.286], [2.006, 2.034, 22.729], [2.234, 5.562, 17.185], [3.969, 0.962, 16.902], [8.51, 2.041, 24.315], [10.248, 0.371, 19.372], [3.248, 9.822, 17.887], [2.318, 5.004, 20.719], [4.456, 1.893, 20.588], [10.066, 4.011, 19.233], [5.844, 3.794, 23.217], [2.296, 9.235, 20.686], [4.407, 7.292, 24.739], [7.258, 9.04, 22.731], [5.779, 0.217, 21.092], [11.095, 0.293, 23.212], [8.51, 5.542, 24.315], [4.73, 9.042, 22.924], [1.967, 3.794, 24.683], [5.845, 7.294, 23.214], [7.217, 0.294, 24.687], [1.966, 0.293, 24.685], [3.304, 0.456, 19.686], [7.906, 6.141, 20.729], [11.893, 5.228, 18.961], [11.095, 7.293, 23.212], [1.111, 2.676, 16.41], [5.708, 1.638, 16.88], [10.706, 4.237, 16.903], [6.635, 8.446, 18.864], [0.976, 8.045, 15.532], [8.081, 5.377, 16.12], [8.216, 10.277, 13.279], [10.672, 0.851, 13.822], [4.012, 6.062, 17.732], [6.746, 9.217, 17.065], [6.342, 10.714, 15.605], [1.362, 9.454, 18.826], [6.256, 5.733, 10.892], [11.292, 7.168, 17.324], [3.587, 4.709, 13.559], [9.31, 5.976, 19.036], [4.434, 8.628, 14.033], [6.65, 0.372, 18.05]]}, "run_times": ["melt and quench of 2 cells with the learned potential PET-MAD, 64 runs (162 atoms): 2,031 to 5,428 s each on 4 vCPUs (AMD EPYC, Intel Xeon).", "r²SCAN relaxation, 127 runs (162 atoms): 138 to 1,164 s each on 16 vCPUs (AMD EPYC, Intel Xeon).", "HSE06 single point, 4 runs (162 atoms): 661 to 1,314 s each on 16 vCPUs (AMD EPYC, Intel Xeon)."]}